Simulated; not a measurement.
{"formula": "PdGeSeS2", "space_group": "C2/m", "property": "point defect", "of": {"defect": "S on Se's site"}, "method": {"name": "HSE06 supercell at one k-point, with the atoms held where r²SCAN+rVV10 left them after a search in PBEsol, and corrected for its size", "program": "VASP 6.6.1, with our DFT code for the band gap and the permittivities, and pydefect 0.10.1 for the correction"}, "notes": ["Charges from +2 to −2 were calculated, in a supercell of 50 atoms whose images lie 10.1 Å apart. There, at one mean-value k-point, away from Γ, VASP relaxed 15 defect structures with PBEsol, and then, with r²SCAN+rVV10, the best at each charge that the defect held. A relaxation stops, often at its first step in the second functional, once it is predicted to gain under 4 meV more in the first or 8 meV in the second, and that gain is counted. One that runs out of steps may have up to 50 meV left. The size correction (after Kumagai and Oba) uses a static permittivity of 6.4 to 11.7 by axis.", "VASP then ran HSE06 on one of the defect's structures and on the perfect cell, with the atoms held. Those are the states that were stable in r²SCAN or might become so, and the hybrid hasn't tested any other charge. The valence-band top is the perfect cell's highest level, moved by r²SCAN's step from its k-point to the true top, and the gap of 2.0 eV is HSE06's by our DFT code.", "An electron that might trap itself beside it wasn't sought. Only the nearest neighbours are listed, so longer bonds may be left out.", "The remaining notes are on the crystal's structure and ground state.", "The gap in r²SCAN+rVV10 is typically 20 to 30% too narrow, by our tests."], "values": {"host_band_gap_eV": 2.04, "stable_charges": [0], "transition_levels": []}, "structure": {"cell": {"a": 14.324, "b": 3.502, "c": 9.364, "beta": 107.33}, "sites": [["Pd", "4i", 0.1174, 0, 0.4823], ["Ge", "4i", 0.4152, 0, 0.1904], ["Se", "4i", 0.4118, 0, 0.7071], ["S", "4i", 0.1294, 0, 0.9646], ["S", "4i", 0.3251, 0, 0.3476]], "relaxed_in": "r²SCAN+rVV10", "starting_structure": "a calculated one from the Open Quantum Materials Database"}, "ground_state": {"method": "r²SCAN+rVV10", "program": "our DFT code", "energy_above_hull_meV_per_atom": 2, "magnetic_order": "none"}, "notes_on_the_results": {"notes": ["The defect is neutral at every Fermi level, with no level found in the gap. No positive state was found to be stable in the gap. No negative state was found to be stable in the gap.", "Counting from the valence-band top, the study from r²SCAN+rVV10's energies, in the same gap, has no level in the gap.", "At a charge of 0, it has 1 Ge at 2.25 Å and 2 Pd at 2.34 Å, where Se had 1 Ge at 2.38 Å and 2 Pd at 2.44 Å."], "on_the_method": {"known_error": "This sort of defect wasn't checked systematically, but donors' levels deeper than 0.1 eV were 0.3 eV from measured ones on average, and anion vacancies' 0.5 eV."}}, "run_times": {"this_property": ["Our DFT code, r²SCAN single point, 2 runs (10 atoms): 11 s (60 k-points) and 23 s (225 k-points) on 4 vCPUs (AMD EPYC).", "Our DFT code, r²SCAN single point with band energies (10 atoms, 60 k-points, bands at 104 k-points): 9 s on 16 vCPUs (AMD EPYC).", "Our DFT code, r²SCAN single point with band energies, 2 runs (10 atoms, 60 k-points): 13 s (bands at 26 k-points) and 16 s (bands at 32 k-points) on 4 vCPUs (AMD EPYC).", "Our DFT code, HSE06 single point with band energies (10 atoms, 60 k-points, bands at 5 k-points): 2.2 min on 16 vCPUs (Intel Xeon).", "Our DFT code, r²SCAN single point with band energies (10 atoms, 96 k-points, bands at 4 k-points): 10 s on 4 vCPUs (Intel Xeon).", "Our DFT code, r²SCAN DFPT Γ-point phonons, permittivity and Born charges with their ground state (10 atoms, 60 k-points, further k-points of its own for the field's response): 56 s on 16 vCPUs (Intel Xeon).", "pydefect, finite-size charge corrections, 12 runs: 2 to 3 s each on 4 vCPUs, summing to 28 s.", "Its runs, timed or not, include those on the perfect crystal, and the semilocal search for the defect's structures."]}}